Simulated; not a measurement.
{"formula": "Rb2LiYbCl6", "space_group": "Fm-3m", "property": "band gap", "method": {"name": "HSE06, without phonons or spin–orbit coupling", "program": "dft", "known_error": "We have no test on such magnets, and in our tests on 44 magnetic insulators of 3d metals HSE06 missed the measured gap by 0.7 eV on average."}, "notes": ["Whether the gap is direct is judged in the zone of the magnetic cell, which is twice as large as the crystal's primitive cell and folds its bands.", "Spin–orbit coupling, which is left out, splits a partly filled f shell, and may change this gap markedly.", "The remaining notes are on the crystal's structure and ground state.", "r²SCAN binds trivalent Yb too weakly, by about 0.6 eV for each Yb atom beyond its usual error, and divalent YbCl₂ by 0.4, in our tests against measurement. It also puts Yb's filled 4f levels too high, which narrows the gap of a compound of divalent Yb or closes it.", "r²SCAN+rVV10 can choose the wrong magnetic order, or give one to a crystal that really has none."], "caution": "The crystal's structure or ground state is in some doubt; see the notes after the results.", "structure": {"cell": {"a": 10.176}, "sites": [["Rb", "8c", 0.25, 0.25, 0.25], ["Li", "4a", 0, 0, 0], ["Yb", "4b", 0.5, 0.5, 0.5], ["Cl", "24e", 0.2474, 0, 0]], "relaxed_in": "r²SCAN+rVV10", "starting_structure": "a calculated one from the Alexandria database"}, "values": {"band_gap_eV": 3.54, "gap_type": "indirect, but nearly direct", "least_direct_gap_eV": 3.56, "band_gap_with_spin_orbit_eV": null}, "ground_state": {"method": "r²SCAN+rVV10", "program": "dft", "energy_above_hull_meV_per_atom": 0, "band_gap_eV": 0.66, "band_gap_with_spin_orbit_eV": 0.62, "magnetic_order": "antiferromagnetic", "kind_of_order_is_decided_in_this_method": false}, "notes_on_the_results": {"notes": ["HSE06 with spin–orbit coupling isn't set up here for magnets. The change that the coupling makes in r²SCAN+rVV10 would leave a gap of 3.50 eV, but what it does to this partly filled shell there needn't hold in HSE06.", "The remaining notes are on the crystal's structure and ground state.", "The magnetic order is undecided, since the lowest states are too close to rank with confidence.", "A distortion to a lower symmetry strains the crystal by up to 0.6%, which is averaged out in the structure that is given."]}, "run_times": {"this_property": ["HSE06 single point with band energies (20 atoms, 18 k-points, bands at 9 k-points, spin-polarised): 27 min on 16 vCPUs (Intel Xeon)."]}}